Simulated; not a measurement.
{"formula": "KBaNbS4", "space_group": "Pnma", "property": "spin–orbit splittings at the band edges", "method": {"name": "r²SCAN with spin–orbit coupling", "program": "dft", "known_error": "In our tests on 11 semiconductors with no atom heavier than tellurium, r²SCAN's split-off energies were typically 5% under the measured ones (in Carrier and Wei, arXiv:cond-mat/0403409), while its gaps are usually too narrow, and its spin splittings have had only one test against measurement (Sakano et al., arXiv:1205.3005)."}, "notes": ["The bands, and so the gap, were made self-consistent with spin–orbit coupling, with no atom moved.", "The crystal has an inversion, which with time reversal keeps every level twofold, so no band's spins are split.", "The remaining notes are on the crystal's structure and ground state.", "The gap in r²SCAN+rVV10 is typically 20 to 30% too narrow, by our tests."], "values": {"r²SCAN_gap_without_the_coupling_eV": 2.39, "r²SCAN_gap_with_the_coupling_eV": 2.39, "valence_top_at": "Γ", "conduction_bottom_at": "Γ", "valence_spin_splitting_meV": 0, "valence_spin_splitting_coefficient_α_eV_Å": 0, "conduction_spin_splitting_meV": 0, "conduction_spin_splitting_coefficient_α_eV_Å": 0}, "structure": {"cell": {"a": 9.184, "b": 6.949, "c": 12.521}, "sites": [["K", "4c", 0.136, 0.25, 0.0823], ["Ba", "4c", 0.4749, 0.25, 0.8253], ["Nb", "4c", 0.2326, 0.25, 0.4239], ["S", "4c", 0.305, 0.25, 0.5976], ["S", "4c", 0.4849, 0.25, 0.0875], ["S", "8d", 0.1732, 0.0109, 0.8426]], "relaxed_in": "r²SCAN+rVV10", "starting_structure": "a calculated one from the Materials Project"}, "ground_state": {"method": "r²SCAN+rVV10", "program": "dft", "energy_above_hull_meV_per_atom": 0, "magnetic_order": "none"}, "notes_on_the_results": {"notes": ["Without the coupling, neither edge is a threefold level that lies clear of the other bands, so no split-off energy is given."]}, "run_times": {"this_property": ["r²SCAN single point (28 atoms, 12 k-points): 21 s on 4 vCPUs (AMD EPYC).", "r²SCAN single point (28 atoms, 48 k-points): 17 s on 16 vCPUs (AMD EPYC).", "r²SCAN single point with band energies (28 atoms, 12 k-points, bands at 44 k-points): 20 s on 16 vCPUs (AMD EPYC).", "r²SCAN single point with band energies (28 atoms, 12 k-points, bands at 4 k-points): 24 s on 4 vCPUs (AMD EPYC).", "r²SCAN+SOC single point with band energies (28 atoms, 12 k-points, with a search for the band edges over many further k-points): 42 s on 16 vCPUs (AMD EPYC).", "Together these used 24 vCPU-minutes."]}}